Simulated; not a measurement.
{"formula": "Ag2Te", "space_group": "P2_1/c", "property": "plasma frequency and Fermi velocity", "method": {"name": "r²SCAN", "program": "The DFT code and BoltzTraP2 26.3.1", "known_error": "In our tests on 28 metals, its plasma frequencies missed the measured ones by 13% in the median and were mostly too high, most of all in the magnets Fe and FeSn, at 1.7 and 2.6 times the measured."}, "notes": ["The remaining notes are on the crystal's structure and ground state.", "A real form can lie above another if it is made at high pressure or temperature. DFT can also misrank two forms, as r²SCAN puts rutile above anatase, and hcp Co above bcc.", "r²SCAN puts Cu's and Ag's filled d levels too high, so such a compound's gap is typically 0.6 to 1.1 eV too narrow, and can close."], "caution": "Some of these results are doubtful; see the notes after them.", "structure": {"cell": {"a": 8.004, "b": 4.498, "c": 9.054, "beta": 121.93}, "sites": [["Ag", "4e", 0.0322, 0.1174, 0.1589], ["Ag", "4e", 0.3349, 0.645, 0.3471], ["Te", "4e", 0.2724, 0.1468, 0.5316]], "relaxed_in": "r²SCAN", "starting_structure": "a measured one from the Crystallography Open Database"}, "values": {"plasma_frequency_eV": null, "rms_fermi_velocity_1e5_m_per_s": null, "resistivity_times_mean_free_path_1e-16_ohm_m2": null}, "measured": ["The measured band gap is 0.064 eV, at an unstated temperature, taken here to be of the form with space group P2_1/c (quoted by Zulkepli et al., Micromachines, 2021).", "A measured gap includes the effects of vibrations and of spin–orbit coupling, which usually narrow it, and an optical one is lower again by the exciton's binding. Where the gap is indirect, a value that isn't said to be direct or indirect may be the lowest direct gap."], "ground_state": {"method": "r²SCAN", "program": "dft", "energy_above_hull_meV_per_atom": 9, "magnetic_order": "none"}, "notes_on_the_results": {"notes": ["A gap has been measured in this crystal, though the bands that are used here have none. So it may really be no metal, and the results hold only for the calculated state.", "BoltzTraP2 interpolated the bands from 4214 irreducible k-points. The sums over the Fermi surface are at 300 K, without spin–orbit coupling. The plasma frequency is Drude's, unscreened. All electrons are taken to have one mean free path λ, which isn't calculated. Correlations that make electrons heavier are left out. The figures below failed a check, so they are only a guide, and aren't given as values.", "The plasma frequency is 0.63 eV at 2° from the normal to the ab plane, 0.41 along b and 0.37 at 2° from a, with a root mean square of 0.48. The root-mean-square velocity is 3.67 × 10⁵ m/s.", "The resistivity times λ is 749 × 10⁻¹⁶ Ω m² at 3° from the normal to the ab plane, 1100 at 3° from a and 1400 along b, with a harmonic mean of 1000. A product of over 999 isn't given as a value, since it is only rough, and the k-mesh's noise can make it far too low.", "With under 0.02 states per eV and atom at the Fermi level the sums are unsure, since the k-meshes may miss or misjudge such small pockets of carriers.", "The remaining notes are on the crystal's structure and ground state.", "The crystal lies 9 meV per atom above another structure of this formula, one from our own calculations in space group P2_1/c too but with its atoms arranged differently."]}, "run_times": {"this_property": ["r²SCAN single point with band energies, 15 runs (12 atoms, 168 k-points): from 18 s (bands at 222 k-points) to 39 s (bands at 813 k-points) on 16 vCPUs, summing to 7.4 min.", "BoltzTraP2, band interpolation and Boltzmann transport, 4 runs (12 atoms, 4 bands): from 2 s (222 irreducible k-points) to 10 s (1,626 irreducible k-points) on 4 vCPUs (AMD EPYC), summing to 19 s.", "BoltzTraP2, band interpolation and Boltzmann transport (12 atoms, 4 bands, 4,214 irreducible k-points): 51 s on 32 vCPUs (AMD EPYC).", "Together these used 2.5 vCPU-hours."]}}